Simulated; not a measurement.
{"formula": "Cs3Cu2I5", "space_group": "Pnma", "property": "relaxed structure and ground state", "method": {"name": "RPBE", "program": "dft", "in_general": "The crystal is relaxed with density functional theory in a plane-wave PAW code, using RPBE, a GGA functional, with spin. DFT starts from a learned potential's guess (PET-MAD or PET-OMat) where that lies near the starting structure, and from the starting structure too where the guess goes far. A few collinear magnetic orders are tried wherever a moment survives, and the relaxation keeps the starting symmetry unless such an order lowers it. All this is at 0 K, for perfectly ordered crystals, without zero-point energy, spin–orbit coupling, a Hubbard U or long-range dispersion forces.", "caveats": ["Spin–orbit coupling, which is left out, may narrow this gap. In our tests on 207 iodides, pooled over methods from PBE and r²SCAN to hybrids and G₀W₀, it took 0.2 eV off the gap in the median, and up to 0.5."]}, "structure": {"cell": {"a": 11.028, "b": 12.151, "c": 15.803}, "sites": [["Cs", "4c", 0.0838, 0.25, 0.0325], ["Cs", "8d", 0.0488, 0.5121, 0.329], ["Cu", "4c", 0.208, 0.25, 0.4681], ["Cu", "4c", 0.2465, 0.25, 0.6289], ["I", "4c", 0.17, 0.25, 0.7828], ["I", "4c", 0.2927, 0.25, 0.3126], ["I", "4c", 0.4702, 0.25, 0.0131], ["I", "8d", 0.1958, 0.5646, 0.058]], "relaxed_in": "RPBE", "starting_structure": "a measured one from the Crystallography Open Database", "before_relaxation": {"space_group": "Pnma", "cell": {"a": 10.174, "b": 11.653, "c": 14.362}, "sites": [["Cs", "4c", 0.0948, 0.25, 0.0506], ["Cs", "8d", 0.0524, 0.5103, 0.3217], ["Cu", "4c", 0.2125, 0.25, 0.4527], ["Cu", "4c", 0.2409, 0.25, 0.6299], ["I", "4c", 0.1574, 0.25, 0.7931], ["I", "4c", 0.3012, 0.25, 0.2837], ["I", "4c", 0.4682, 0.25, 0.0108], ["I", "8d", 0.1918, 0.5609, 0.0516]]}}, "values": {"volume_Å3_per_atom": 52.94, "density_g_per_cm3": 3.64, "formation_energy_eV_per_atom": -1.024, "band_gap_eV": 2.28, "least_direct_gap_eV": 2.28, "magnetic_order": "none"}, "measured": ["Measured at an unlisted temperature: a = 10.174 Å, b = 11.653 Å and c = 14.362 Å (Jiang et al., RSC Advances, 2023; COD 7246300). The relaxed volume is 24.4% larger. In the measured cell, the relaxed fractional coordinates put the farthest atom 0.42 Å from its measured place. One Cs atom's 2 nearest Cu in the measured crystal lie at a mean of 4.16 Å, and in the relaxed one the same atoms lie at a mean of 4.33 Å. One Cu atom's 4 nearest I in the measured crystal lie at a mean of 2.68 Å, and in the relaxed one the same atoms lie at a mean of 2.75 Å. Either the calculation or the measurement may be at fault, since published coordinates are often much less sure than the cell."], "notes_on_the_results": {"notes": ["Relaxed Cs₃Cu₂I₅: space group Pnma, 40 atoms in the primitive cell, 52.94 Å³ per atom, 3.64 g/cm³", "Neighbours: Cs1 has 7 I at 4.04 to 4.27 Å and 1 Cu at 4.14 Å [1 more I at 4.99 Å]. Cs2 has 9 I at 4.11 to 4.81 Å and 2 Cu at 4.25 and 4.40 Å. Cu1 has 1 Cu at 2.58 Å and 4 I (1 at 2.63, 1 at 2.64 and 2 at 2.87 Å) [CuI₄ tetrahedron, angles 104 to 117°]. Cu2 has 3 I (1 at 2.57 and 2 at 2.60 Å) and 1 Cu at 2.58 Å [CuI₃, with angles of 119 and 120°]. I1 and I3 have 1 Cu at 2.57 to 2.64 Å and 5 Cs at 4.06 to 4.30 Å. I2 has 1 Cu at 2.63 Å and 5 Cs (1 at 4.04, 2 at 4.18 and 2 at 4.81 Å). I4 has 2 Cu at 2.60 and 2.87 Å (56° apart) and 5 Cs at 4.04 to 4.68 Å.", "DFT ends in this structure from a learned potential's guess, which lay near the starting structure.", "Formation energy: −1.024 eV per atom, from bcc Cs (space group Im-3m), fcc Cu (space group Fm-3m) and solid I₂ (space group Cmce).", "Magnetism: no moments survive from a start with parallel spins.", "Band gap (RPBE): 2.28 eV, direct, at Γ. Spin–orbit coupling, which is left out, may narrow this gap. In our tests on 207 iodides, pooled over methods from PBE and r²SCAN to hybrids and G₀W₀, it took 0.2 eV off the gap in the median, and up to 0.5."]}, "run_times": {"this_calculation": ["The learned potential PET-MAD, first guess at the structure, which DFT may not use (40 atoms): 18 s on 4 vCPUs (AMD EPYC).", "RPBE single point (40 atoms, 8 k-points, spin-polarised): 23 s on 16 vCPUs (AMD EPYC).", "RPBE relaxation, 3 runs (40 atoms): from 17 s (4 k-points, 2 steps) to 93 s (8 k-points, 10 steps) on 16 vCPUs, summing to 2.4 min.", "RPBE single point with band energies, 2 runs (40 atoms, 4 k-points): 19 s (bands at 6 k-points) and 67 s (bands at 42 k-points) on 16 vCPUs (AMD EPYC).", "Together these used 68 vCPU-minutes."]}}